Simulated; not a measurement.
{"material": "amorphous Sc₀.₇Sn₀.₃O₁.₆₅ on Si", "family": "amorphous insulators on silicon, germanium and other cubic channels", "design": {"channel": "Si", "host": "Sc", "guest": "Sn", "share": 0.3, "nitrogen": 0}, "what": "one periodic stack of amorphous Sc₀.₇Sn₀.₃O₁.₆₅ and Si(001), with two interfaces", "formula": "Sc30Sn13O87Si88", "method": "A stack is periodic, with two abrupt interfaces on Si(001), and has no native oxide, interlayer, hydrogen or fixed charge. The insulator has just enough extra anions to take the electrons of the faces' cut bonds. The insulator was melted and quenched between the faces by the learned potential PET-MAD, with every mass set to 25 u, under restraints that keep the channel whole, its back bonds free of anions, the anions apart and the film unpolarised. Then r²SCAN relaxed it for up to about eight steps at one k-point, with the channel's inner planes held, and lined up the two sides by the potentials at their atoms. The insulator's edges are medians over 6 cells of the glass alone, which PET-MAD quenched and r²SCAN relaxed. They are from PBE0 with 1/ε∞ of exact exchange, in one snapshot of PET-MAD's zero-point and 300 K vibrations. The channel's edges are HSE06's at r²SCAN's lattice, with the valence edge raised as spin–orbit coupling raises r²SCAN's. The code is our DFT code, but for the channel's lattice and spin–orbit shift and the glass's ε∞, which are VASP's.", "check_against_measurements": {"summary": "This method failed its check, against internal photoemission from one group on 12 channels and photoemission from seven groups on silicon. Between channels, a change in the insulator's conduction edge over the channel's valence edge was 0.68 eV off (root mean square), where 0.5 was allowed and predicting no change gives 0.70. A change of insulator was 0.69 eV off for electrons, against 0.64, and 0.87 for holes, against 0.92. Without silica, both were about twice as far off as predicting no change. Against internal photoemission, the conduction edges of insulators other than silica lay 0.5 eV too low on silicon, on average, and 0.5 eV too high on germanium. Barriers for holes were 0.7 eV too high on average, and Al₂O₃'s and HfO₂'s on silicon 0.9 to 2.3 eV too high. Nine of the alloy channels weren't compared, SiGe among them. The channel's gap, which the barrier for electrons subtracts, is unchecked, as are the density, the permittivity and the bonds.", "properties": {}}, "caveats": ["The potential feels no long-range field, and it sets where the ions near the interface end up, and so the interface's dipole. Melting eight pairs again in r²SCAN moved their mean barriers by up to 0.7 eV, and the standard errors leave that out.", "A stack has a gap if r²SCAN gives it over 0.3 eV at its one k-point. The others are averaged in, and the mean is unsound if they are the majority.", "By our own rule, a cell is partly crystallised if its cations' strongest Bragg peak is over half a perfect crystal's. Glassy ones have 0.15 to 0.4 of it, and some lie between.", "The hybrid's gaps of these glasses can miss those of real films by about 2 eV either way. Silica's is 9.9 eV against a measured 8.9 (Afanas'ev and Stesmans, 2000)."], "against_photoemission": "This very pair wasn't compared. In the check's Sc₂O₃ on Si, the insulator's conduction edge over the channel's valence edge is 0.33 eV below one group's measured value, and the barrier for holes is 0.51 eV above what follows from that group's gap of the insulator. This design may miss by another amount.", "this_stack": {"electron_barrier_ev": null, "hole_barrier_ev": null, "r2scan_gap_at_one_k_point_ev": 0.197}, "mean_of_all_stacks": {"electron_barrier_ev": null, "hole_barrier_ev": null, "percent_with_a_gap": 30.0}, "partly_crystallised": false, "strongest_bragg_peak_of_the_cations": 0.319, "mean_atom_of_the_channel_faces": {"bonds_to_insulator_anions": 2.125, "bonds_to_insulator_cations": 0.0, "bonds_along_the_face": 0.0, "share_with_under_four_bonds": 0.0}, "largest_force_left_ev_angstrom": 0.102, "quench_ps": 14.4, "structure_from_learned_potential": {"lattice_angstrom": [[10.88, 0.0, 0.0], [0.0, 10.88, 0.0], [0.0, 0.0, 31.327]], "sites_fractional": [["Si", 0.9614, 0.9797, 0.4364], ["Si", 0.268, 0.2664, 0.4272], ["Si", 0.0331, 0.5089, 0.442], ["Si", 0.2531, 0.707, 0.4504], ["Si", 0.525, 0.0129, 0.4363], ["Si", 0.7238, 0.2318, 0.4402], ["Si", 0.473, 0.47, 0.435], ["Si", 0.7648, 0.758, 0.4371], ["Si", 0.1259, 0.3806, 0.3886], ["Si", 0.3818, 0.1186, 0.3903], ["Si", 0.1137, 0.8895, 0.392], ["Si", 0.373, 0.6199, 0.3937], ["Si", 0.6246, 0.3718, 0.3929], ["Si", 0.866, 0.1299, 0.3933], ["Si", 0.6265, 0.8686, 0.3917], ["Si", 0.8825, 0.617, 0.3959], ["Si", 0.9972, 0.2493, 0.3489], ["Si", 0.2493, 0.0014, 0.3474], ["Si", 0.9991, 0.7462, 0.3492], ["Si", 0.2506, 0.5039, 0.3465], ["Si", 0.5022, 0.2494, 0.3474], ["Si", 0.7486, 0.9997, 0.3481], ["Si", 0.4966, 0.7477, 0.3492], ["Si", 0.7521, 0.4993, 0.3502], ["Si", 0.125, 0.125, 0.3039], ["Si", 0.375, 0.375, 0.3039], ["Si", 0.125, 0.625, 0.3039], ["Si", 0.375, 0.875, 0.3039], ["Si", 0.625, 0.125, 0.3039], ["Si", 0.875, 0.375, 0.3039], ["Si", 0.625, 0.625, 0.3039], ["Si", 0.875, 0.875, 0.3039], ["Si", 0.0, 0.0, 0.2605], ["Si", 0.25, 0.25, 0.2605], ["Si", 0.0, 0.5, 0.2605], ["Si", 0.25, 0.75, 0.2605], ["Si", 0.5, 0.0, 0.2605], ["Si", 0.75, 0.25, 0.2605], ["Si", 0.5, 0.5, 0.2605], ["Si", 0.75, 0.75, 0.2605], ["Si", 0.125, 0.375, 0.2171], ["Si", 0.375, 0.125, 0.2171], ["Si", 0.125, 0.875, 0.2171], ["Si", 0.375, 0.625, 0.2171], ["Si", 0.625, 0.375, 0.2171], ["Si", 0.875, 0.125, 0.2171], ["Si", 0.625, 0.875, 0.2171], ["Si", 0.875, 0.625, 0.2171], ["Si", 0.0, 0.25, 0.1736], ["Si", 0.25, 0.0, 0.1736], ["Si", 0.0, 0.75, 0.1736], ["Si", 0.25, 0.5, 0.1736], ["Si", 0.5, 0.25, 0.1736], ["Si", 0.75, 0.0, 0.1736], ["Si", 0.5, 0.75, 0.1736], ["Si", 0.75, 0.5, 0.1736], ["Si", 0.125, 0.125, 0.1302], ["Si", 0.375, 0.375, 0.1302], ["Si", 0.125, 0.625, 0.1302], ["Si", 0.375, 0.875, 0.1302], ["Si", 0.625, 0.125, 0.1302], ["Si", 0.875, 0.375, 0.1302], ["Si", 0.625, 0.625, 0.1302], ["Si", 0.875, 0.875, 0.1302], ["Si", 0.0015, 0.0009, 0.0856], ["Si", 0.248, 0.2468, 0.0874], ["Si", 0.9986, 0.5042, 0.0845], ["Si", 0.2469, 0.754, 0.085], ["Si", 0.5037, 0.9983, 0.0884], ["Si", 0.7493, 0.2513, 0.0867], ["Si", 0.4977, 0.5061, 0.084], ["Si", 0.7554, 0.7442, 0.0841], ["Si", 0.1122, 0.3622, 0.0443], ["Si", 0.3792, 0.1213, 0.0463], ["Si", 0.1285, 0.8829, 0.0394], ["Si", 0.3726, 0.639, 0.0374], ["Si", 0.6361, 0.385, 0.0428], ["Si", 0.8713, 0.1243, 0.0435], ["Si", 0.6262, 0.8756, 0.0445], ["Si", 0.8844, 0.6274, 0.0347], ["Si", 0.9729, 0.2615, 0.9985], ["Si", 0.2801, 0.9888, 0.9978], ["Si", 0.9917, 0.7843, 0.9907], ["Si", 0.2511, 0.4357, 0.9951], ["Si", 0.4821, 0.2751, 0.0083], ["Si", 0.7654, 0.9827, 0.0011], ["Si", 0.4879, 0.7822, 0.9972], ["Si", 0.7745, 0.4782, 0.9915], ["O", 0.6922, 0.3994, 0.773], ["O", 0.1903, 0.0743, 0.6202], ["Sc", 0.8257, 0.8849, 0.915], ["Sn", 0.85, 0.4927, 0.7497], ["Sn", 0.1642, 0.4417, 0.5671], ["O", 0.7067, 0.7555, 0.6279], ["Sc", 0.1311, 0.585, 0.8083], ["O", 0.6623, 0.8017, 0.7178], ["O", 0.8678, 0.8756, 0.986], ["O", 0.4947, 0.2467, 0.9582], ["O", 0.0369, 0.2081, 0.9571], ["O", 0.265, 0.0139, 0.5321], ["Sc", 0.2832, 0.1688, 0.729], ["Sc", 0.121, 0.1271, 0.5127], ["O", 0.8848, 0.3768, 0.8606], ["O", 0.7695, 0.3204, 0.616], ["O", 0.9554, 0.942, 0.8747], ["O", 0.9806, 0.2043, 0.5504], ["Sn", 0.3909, 0.8808, 0.5282], ["O", 0.3475, 0.2451, 0.88], ["Sc", 0.6011, 0.6354, 0.9063], ["O", 0.3815, 0.3859, 0.0127], ["O", 0.0447, 0.8343, 0.6467], ["O", 0.0617, 0.5474, 0.6694], ["Sn", 0.4159, 0.2101, 0.82], ["O", 0.5543, 0.7427, 0.9538], ["Sc", 0.8455, 0.0338, 0.8314], ["O", 0.7151, 0.7058, 0.4816], ["O", 0.4871, 0.2417, 0.6019], ["O", 0.2855, 0.646, 0.7838], ["Sn", 0.563, 0.0498, 0.9079], ["O", 0.2664, 0.127, 0.7935], ["Sc", 0.9967, 0.1966, 0.7309], ["Sc", 0.1881, 0.5081, 0.8986], ["O", 0.2168, 0.253, 0.5544], ["O", 0.3706, 0.3634, 0.446], ["O", 0.454, 0.5198, 0.9117], ["O", 0.7895, 0.9013, 0.7921], ["Sc", 0.8872, 0.3505, 0.529], ["O", 0.6078, 0.0021, 0.6566], ["O", 0.6309, 0.2354, 0.8898], ["Sc", 0.7807, 0.9331, 0.7275], ["O", 0.1245, 0.067, 0.7127], ["O", 0.5126, 0.374, 0.8334], ["O", 0.368, 0.0286, 0.6912], ["O", 0.0301, 0.7828, 0.9406], ["Sc", 0.3615, 0.6787, 0.7269], ["Sn", 0.0485, 0.7104, 0.6969], ["O", 0.4854, 0.9504, 0.4806], ["O", 0.6108, 0.0193, 0.752], ["O", 0.871, 0.365, 0.9856], ["O", 0.1377, 0.6114, 0.4564], ["O", 0.616, 0.2509, 0.6881], ["O", 0.7043, 0.9599, 0.8689], ["O", 0.1858, 0.2036, 0.4626], ["O", 0.9846, 0.4378, 0.4834], ["O", 0.9443, 0.3487, 0.7693], ["Sc", 0.1978, 0.4062, 0.682], ["O", 0.7318, 0.5151, 0.9432], ["O", 0.4622, 0.2471, 0.758], ["O", 0.4713, 0.768, 0.6693], ["O", 0.2346, 0.3851, 0.9463], ["Sn", 0.87, 0.5522, 0.8875], ["O", 0.4966, 0.0505, 0.8333], ["O", 0.0115, 0.0152, 0.4821], ["O", 0.2722, 0.584, 0.0005], ["O", 0.3277, 0.5171, 0.7018], ["Sn", 0.4878, 0.3469, 0.9037], ["Sn", 0.5536, 0.8525, 0.6175], ["O", 0.0114, 0.608, 0.7559], ["O", 0.8621, 0.8699, 0.4443], ["O", 0.2432, 0.0552, 0.9545], ["Sc", 0.347, 0.7691, 0.8259], ["O", 0.5591, 0.4922, 0.6564], ["Sn", 0.1387, 0.0238, 0.8244], ["O", 0.3802, 0.8821, 0.9862], ["O", 0.8979, 0.0562, 0.6267], ["O", 0.0715, 0.8537, 0.8064], ["O", 0.8169, 0.1207, 0.7199], ["O", 0.2439, 0.9057, 0.8585], ["O", 0.5132, 0.7638, 0.5578], ["O", 0.5111, 0.5327, 0.4789], ["O", 0.2158, 0.7828, 0.7048], ["O", 0.1468, 0.4293, 0.8409], ["O", 0.9948, 0.1171, 0.796], ["Sc", 0.5935, 0.9172, 0.8083], ["O", 0.8097, 0.5345, 0.6891], ["Sc", 0.1902, 0.953, 0.6714], ["Sn", 0.6035, 0.5629, 0.8017], ["O", 0.961, 0.457, 0.5762], ["Sc", 0.6603, 0.1998, 0.7518], ["Sc", 0.4801, 0.4074, 0.7087], ["O", 0.6467, 0.4899, 0.5589], ["Sc", 0.9301, 0.438, 0.6389], ["O", 0.1061, 0.1651, 0.8665], ["Sc", 0.5997, 0.6251, 0.5213], ["Sc", 0.0433, 0.1846, 0.6115], ["Sc", 0.3238, 0.1313, 0.5797], ["Sc", 0.021, 0.2977, 0.8286], ["O", 0.7701, 0.2843, 0.4847], ["O", 0.691, 0.5182, 0.8586], ["O", 0.439, 0.9708, 0.5876], ["O", 0.529, 0.575, 0.7426], ["Sc", 0.4859, 0.1514, 0.6594], ["O", 0.1558, 0.3019, 0.7307], ["O", 0.7418, 0.1733, 0.8098], ["O", 0.9242, 0.8172, 0.7255], ["O", 0.7259, 0.0191, 0.9528], ["O", 0.0258, 0.5317, 0.919], ["O", 0.7711, 0.6317, 0.7827], ["Sn", 0.6026, 0.3869, 0.607], ["Sc", 0.1883, 0.1973, 0.9223], ["Sc", 0.9168, 0.7609, 0.7896], ["O", 0.1234, 0.3529, 0.6259], ["O", 0.2199, 0.6638, 0.8642], ["Sc", 0.7856, 0.1743, 0.6577], ["O", 0.7816, 0.715, 0.9001], ["O", 0.4387, 0.8396, 0.7703], ["Sc", 0.7116, 0.3265, 0.8417], ["O", 0.3169, 0.739, 0.4957], ["O", 0.9463, 0.2685, 0.6693], ["O", 0.9762, 0.6564, 0.8432], ["O", 0.3579, 0.2821, 0.6809], ["O", 0.5309, 0.7112, 0.8385], ["Sc", 0.6525, 0.6541, 0.6805], ["Sn", 0.9082, 0.8781, 0.6027], ["Sc", 0.0868, 0.7973, 0.8767], ["O", 0.6231, 0.1219, 0.4478], ["O", 0.2042, 0.8342, 0.4295], ["Sc", 0.5058, 0.9107, 0.7143]]}, "structure_after_r2scan": {"lattice_angstrom": [[10.88, 0.0, 0.0], [0.0, 10.88, 0.0], [0.0, 0.0, 31.327]], "sites_fractional": [["Si", 0.9634, 0.9811, 0.4347], ["Si", 0.2709, 0.2724, 0.4298], ["Si", 0.0321, 0.5075, 0.4433], ["Si", 0.2511, 0.7061, 0.451], ["Si", 0.5245, 0.0137, 0.4375], ["Si", 0.7231, 0.2319, 0.4398], ["Si", 0.4773, 0.4752, 0.4341], ["Si", 0.7678, 0.7599, 0.4385], ["Si", 0.124, 0.3802, 0.3891], ["Si", 0.3792, 0.1196, 0.3911], ["Si", 0.1151, 0.8878, 0.3918], ["Si", 0.3725, 0.6223, 0.394], ["Si", 0.6259, 0.3725, 0.3929], ["Si", 0.8652, 0.1309, 0.3932], ["Si", 0.6259, 0.8693, 0.3918], ["Si", 0.8831, 0.6164, 0.3957], ["Si", 0.9969, 0.2491, 0.349], ["Si", 0.2491, 0.001, 0.3478], ["Si", 0.0002, 0.7469, 0.3497], ["Si", 0.2502, 0.5037, 0.3476], ["Si", 0.5018, 0.2489, 0.3484], ["Si", 0.7481, 1.0, 0.3487], ["Si", 0.4966, 0.7481, 0.3495], ["Si", 0.7525, 0.4992, 0.3501], ["Si", 0.125, 0.125, 0.3039], ["Si", 0.375, 0.375, 0.3039], ["Si", 0.125, 0.625, 0.3039], ["Si", 0.375, 0.875, 0.3039], ["Si", 0.625, 0.125, 0.3039], ["Si", 0.875, 0.375, 0.3039], ["Si", 0.625, 0.625, 0.3039], ["Si", 0.875, 0.875, 0.3039], ["Si", 0.0, 0.0, 0.2605], ["Si", 0.25, 0.25, 0.2605], ["Si", 0.0, 0.5, 0.2605], ["Si", 0.25, 0.75, 0.2605], ["Si", 0.5, 0.0, 0.2605], ["Si", 0.75, 0.25, 0.2605], ["Si", 0.5, 0.5, 0.2605], ["Si", 0.75, 0.75, 0.2605], ["Si", 0.125, 0.375, 0.2171], ["Si", 0.375, 0.125, 0.2171], ["Si", 0.125, 0.875, 0.2171], ["Si", 0.375, 0.625, 0.2171], ["Si", 0.625, 0.375, 0.2171], ["Si", 0.875, 0.125, 0.2171], ["Si", 0.625, 0.875, 0.2171], ["Si", 0.875, 0.625, 0.2171], ["Si", 0.0, 0.25, 0.1736], ["Si", 0.25, 0.0, 0.1736], ["Si", 0.0, 0.75, 0.1736], ["Si", 0.25, 0.5, 0.1736], ["Si", 0.5, 0.25, 0.1736], ["Si", 0.75, 0.0, 0.1736], ["Si", 0.5, 0.75, 0.1736], ["Si", 0.75, 0.5, 0.1736], ["Si", 0.125, 0.125, 0.1302], ["Si", 0.375, 0.375, 0.1302], ["Si", 0.125, 0.625, 0.1302], ["Si", 0.375, 0.875, 0.1302], ["Si", 0.625, 0.125, 0.1302], ["Si", 0.875, 0.375, 0.1302], ["Si", 0.625, 0.625, 0.1302], ["Si", 0.875, 0.875, 0.1302], ["Si", 0.0016, 0.9999, 0.0858], ["Si", 0.2491, 0.2458, 0.0877], ["Si", 0.999, 0.5033, 0.0849], ["Si", 0.2477, 0.7522, 0.0852], ["Si", 0.5037, 0.9977, 0.0887], ["Si", 0.7501, 0.2506, 0.0869], ["Si", 0.4975, 0.5049, 0.0841], ["Si", 0.7554, 0.7442, 0.0845], ["Si", 0.1133, 0.3611, 0.0453], ["Si", 0.3789, 0.1193, 0.0464], ["Si", 0.1288, 0.8814, 0.0396], ["Si", 0.3725, 0.6365, 0.0379], ["Si", 0.6362, 0.3828, 0.0427], ["Si", 0.8714, 0.123, 0.0436], ["Si", 0.625, 0.874, 0.045], ["Si", 0.8832, 0.626, 0.0351], ["Si", 0.9752, 0.26, 0.9997], ["Si", 0.2811, 0.9854, 0.9987], ["Si", 0.9898, 0.7819, 0.9927], ["Si", 0.2511, 0.4339, 0.996], ["Si", 0.4823, 0.2724, 0.009], ["Si", 0.764, 0.9812, 0.0025], ["Si", 0.4875, 0.779, 0.9984], ["Si", 0.7766, 0.4753, 0.9929], ["O", 0.6923, 0.3939, 0.7741], ["O", 0.1878, 0.0664, 0.6219], ["Sc", 0.8273, 0.8798, 0.9169], ["Sn", 0.8499, 0.4871, 0.751], ["Sn", 0.1546, 0.4354, 0.5689], ["O", 0.7082, 0.7534, 0.6289], ["Sc", 0.1305, 0.5818, 0.8096], ["O", 0.6633, 0.7955, 0.7181], ["O", 0.866, 0.8735, 0.9873], ["O", 0.4922, 0.2414, 0.9587], ["O", 0.0371, 0.2057, 0.9578], ["O", 0.2651, 0.0127, 0.5324], ["Sc", 0.2819, 0.1626, 0.73], ["Sc", 0.1206, 0.1284, 0.5135], ["O", 0.8851, 0.3735, 0.8613], ["O", 0.7665, 0.3112, 0.6165], ["O", 0.9563, 0.9353, 0.8753], ["O", 0.9777, 0.2037, 0.5512], ["Sn", 0.3904, 0.8782, 0.5288], ["O", 0.3458, 0.2429, 0.8805], ["Sc", 0.6022, 0.63, 0.9082], ["O", 0.383, 0.3848, 0.0124], ["O", 0.0398, 0.8272, 0.6485], ["O", 0.0606, 0.5405, 0.671], ["Sn", 0.4137, 0.2058, 0.821], ["O", 0.5546, 0.739, 0.9547], ["Sc", 0.845, 0.029, 0.8331], ["O", 0.7212, 0.7072, 0.4832], ["O", 0.4858, 0.2343, 0.6029], ["O", 0.2857, 0.641, 0.7848], ["Sn", 0.5659, 0.0465, 0.9103], ["O", 0.2642, 0.1222, 0.7946], ["Sc", 0.9952, 0.189, 0.7316], ["Sc", 0.1905, 0.5023, 0.8991], ["O", 0.2096, 0.2459, 0.5592], ["O", 0.3749, 0.3695, 0.4459], ["O", 0.4546, 0.5148, 0.912], ["O", 0.7894, 0.8966, 0.7934], ["Sc", 0.8821, 0.3484, 0.5298], ["O", 0.6096, 0.9976, 0.6565], ["O", 0.6309, 0.2308, 0.8913], ["Sc", 0.7812, 0.9266, 0.7289], ["O", 0.1236, 0.0601, 0.7139], ["O", 0.5126, 0.3683, 0.8344], ["O", 0.3675, 0.0218, 0.6924], ["O", 0.0265, 0.7798, 0.9421], ["Sc", 0.3611, 0.6724, 0.728], ["Sn", 0.0466, 0.7034, 0.6982], ["O", 0.4854, 0.9497, 0.4815], ["O", 0.6109, 0.0124, 0.7527], ["O", 0.8751, 0.3648, 0.9859], ["O", 0.1363, 0.6099, 0.457], ["O", 0.6152, 0.2434, 0.6895], ["O", 0.7051, 0.9565, 0.8703], ["O", 0.1924, 0.2202, 0.4679], ["O", 0.9827, 0.4377, 0.4849], ["O", 0.9439, 0.3426, 0.77], ["Sc", 0.1989, 0.4, 0.6826], ["O", 0.7336, 0.5112, 0.944], ["O", 0.4603, 0.2414, 0.7589], ["O", 0.4727, 0.7609, 0.6697], ["O", 0.2352, 0.381, 0.9472], ["Sn", 0.8699, 0.548, 0.8891], ["O", 0.4971, 0.0479, 0.8336], ["O", 0.0161, 0.0217, 0.4796], ["O", 0.2725, 0.5827, 0.0005], ["O", 0.329, 0.51, 0.7032], ["Sn", 0.4867, 0.3417, 0.9047], ["Sn", 0.5532, 0.8477, 0.6182], ["O", 0.0103, 0.6021, 0.7571], ["O", 0.8647, 0.8713, 0.4447], ["O", 0.2424, 0.0501, 0.955], ["Sc", 0.3464, 0.764, 0.8269], ["O", 0.5594, 0.4848, 0.6567], ["Sn", 0.1371, 0.017, 0.8255], ["O", 0.381, 0.8791, 0.986], ["O", 0.8958, 0.0463, 0.627], ["O", 0.0737, 0.8451, 0.8073], ["O", 0.8151, 0.1135, 0.7209], ["O", 0.2431, 0.9011, 0.8596], ["O", 0.5156, 0.7617, 0.5577], ["O", 0.5185, 0.5383, 0.4778], ["O", 0.2146, 0.7746, 0.7055], ["O", 0.1456, 0.4249, 0.8413], ["O", 0.9942, 0.1101, 0.7966], ["Sc", 0.5935, 0.9137, 0.8099], ["O", 0.8092, 0.5287, 0.6904], ["Sc", 0.1895, 0.9458, 0.6728], ["Sn", 0.6044, 0.5582, 0.8027], ["O", 0.9568, 0.454, 0.5779], ["Sc", 0.6603, 0.1928, 0.7532], ["Sc", 0.4803, 0.4011, 0.7098], ["O", 0.6472, 0.4828, 0.559], ["Sc", 0.9281, 0.4299, 0.6408], ["O", 0.1042, 0.1591, 0.8672], ["Sc", 0.6044, 0.6236, 0.522], ["Sc", 0.0415, 0.1768, 0.6121], ["Sc", 0.3216, 0.1248, 0.5812], ["Sc", 0.0212, 0.2924, 0.8296], ["O", 0.7688, 0.2848, 0.4844], ["O", 0.6912, 0.5139, 0.8592], ["O", 0.4333, 0.9622, 0.5894], ["O", 0.5304, 0.5691, 0.7433], ["Sc", 0.4852, 0.1452, 0.6607], ["O", 0.1537, 0.295, 0.7305], ["O", 0.7421, 0.1682, 0.811], ["O", 0.9246, 0.8111, 0.7273], ["O", 0.726, 0.0171, 0.9535], ["O", 0.0281, 0.5292, 0.9191], ["O", 0.7707, 0.6262, 0.7834], ["Sn", 0.6012, 0.3802, 0.6069], ["Sc", 0.1876, 0.1922, 0.9236], ["Sc", 0.9157, 0.7557, 0.7914], ["O", 0.1154, 0.3471, 0.6276], ["O", 0.2202, 0.659, 0.865], ["Sc", 0.7822, 0.1638, 0.6581], ["O", 0.782, 0.7108, 0.9006], ["O", 0.4388, 0.833, 0.7708], ["Sc", 0.7107, 0.3221, 0.843], ["O", 0.3138, 0.7384, 0.4967], ["O", 0.9416, 0.2589, 0.67], ["O", 0.9753, 0.6514, 0.8444], ["O", 0.3568, 0.2757, 0.6815], ["O", 0.5309, 0.7053, 0.8388], ["Sc", 0.6524, 0.6486, 0.6812], ["Sn", 0.9042, 0.8673, 0.604], ["Sc", 0.0878, 0.7917, 0.879], ["O", 0.6215, 0.1228, 0.4484], ["O", 0.2, 0.8338, 0.4311], ["Sc", 0.5058, 0.9037, 0.7154]]}, "definitions": "The barrier for holes is the channel's valence edge less the insulator's, and that for electrons is the insulator's conduction edge less the channel's. By our own rule, the glass's valence edge passes over one filled level for every 20 anions, which in oxides usually puts it 0.2 to 0.7 eV under the highest, and with nitrogen can put it further. Its conduction edge passes over up to as many empty levels that are spread over fewer than ten atoms.", "notes_on_the_results": {"why_null": "Most of this design's stacks have no gap, so charge can cross their interfaces and pin the line-up. The mean barriers are left null, as are those of each stack with no gap."}, "run_times": ["r²SCAN and HSE06 on the channel's crystal in our DFT code (8 atoms): 26 s on 16 vCPUs (Intel Xeon).", "melt, quench and vibrations of the glass with PET-MAD, 6 runs (106 atoms): 1,028 to 3,098 s each on 4 vCPUs (AMD EPYC, Intel Xeon).", "r²SCAN relaxation of the glass in our DFT code, 6 runs (106 atoms): 94 to 472 s each on 16 vCPUs (AMD EPYC, Intel Xeon).", "levels of the glass in our DFT code, once with HSE06 and twice with dielectric-dependent PBE0, 6 runs (106 atoms): 275 to 382 s each on 16 vCPUs (AMD EPYC).", "melt and quench of the insulator on the channel with PET-MAD, 10 runs (218 atoms): 755 to 2,742 s each on 16 vCPUs (AMD EPYC, Intel Xeon).", "r²SCAN relaxation of the stack in our DFT code, 10 runs (218 atoms): 132 to 396 s each on 16 vCPUs (AMD EPYC, Intel Xeon)."]}